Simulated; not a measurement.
{"formula": "MnAlSi", "space_group": "I4mm", "property": "point defect", "of": {"defect": "Mn vacancy"}, "method": {"name": "HSE06 supercell at one k-point, with the atoms held where r²SCAN left them after a search in PBEsol, and corrected for its size", "program": "VASP 6.6.1, with our DFT code for the band gap and the permittivities, and pydefect 0.10.1 for the correction", "known_error": "This sort of defect wasn't checked systematically, but donors' levels deeper than 0.1 eV were 0.3 eV from measured ones on average, and anion vacancies' 0.5 eV."}, "notes": ["Charges from +3 to −1 were calculated, in a supercell of 60 atoms whose images lie 9.5 Å apart. There, at one mean-value k-point, away from Γ, VASP relaxed eleven defect structures with PBEsol, and then, with r²SCAN, the best at each charge that the defect held. A relaxation stops, often at its first step in the second functional, once it is predicted to gain under 4 meV more in the first or 8 meV in the second, and that gain is counted. One that runs out of steps may have up to 50 meV left. The size correction (after Kumagai and Oba) uses a static permittivity of 37 to 43 by axis.", "The remaining notes are on the crystal's structure and ground state.", "In an intermetallic compound, boride, carbide or silicide of a transition metal, the gap in r²SCAN can be too wide as well as too narrow."], "caution": "Some of these results are doubtful; see the notes after them.", "structure": {"cell": {"a": 2.998, "c": 7.925}, "sites": [["Mn", "2a", 0, 0, 0], ["Al", "2a", 0, 0, 0.3272], ["Si", "2a", 0, 0, 0.6419]], "relaxed_in": "r²SCAN", "starting_structure": "a calculated one from the Alexandria database"}, "values": {"host_band_gap_eV": 2.04, "stable_charges": null, "transition_levels": [{"charges": "0/-1", "above_valence_band_eV": null, "below_conduction_band_eV": null}]}, "ground_state": {"method": "r²SCAN", "program": "our DFT code", "energy_above_hull_meV_per_atom": 30, "magnetic_order": "none"}, "notes_on_the_results": {"notes": ["VASP then ran HSE06 on three of the defect's structures and on the perfect cell, with the atoms held. Those are the states that were stable in r²SCAN or might become so, and the hybrid hasn't tested any other charge. The valence-band top is the perfect cell's highest level, moved by r²SCAN's step from its k-point to the true top, and the gap of 2.0 eV is HSE06's by our DFT code.", "A carrier that is widely spread in r²SCAN isn't shown to be localised in the hybrid. In so small a cell its exchange with itself and the size correction then make its level too deep, so that isn't settled. In our tests such acceptors came out 0.15 to 0.35 eV deeper than measured.", "A charge of +1 isn't counted, since its last carriers may belong to the host, and stay near the defect only in so small a cell. But it may be a real state of the defect.", "As the Fermi level rises through the gap, the defect's charge seems to go from +1 to 0, then −1. (+1/0) isn't settled, and came out 0.29 eV above the valence-band top and 1.75 eV below the conduction-band bottom. (0/−1) isn't settled, and came out 1.34 eV above the valence-band top and 0.70 eV below the conduction-band bottom.", "Counting from the valence-band top, the study from r²SCAN's energies, in the same gap, has (0/−1) at 0.29 eV. Not all of that study's levels are settled.", "At a charge of +1, its 5 nearest Si (at first 2.40 to 2.84 Å away) move about 0.05 Å outwards, and its 5 nearest Al (at first 2.52 to 2.59 Å away) move about 0.05 Å inwards. At a charge of 0, with one unpaired electron, its 5 nearest Si (at first 2.40 to 2.84 Å away) move by under 0.05 Å on average, and its 5 nearest Al (at first 2.52 to 2.59 Å away) move about 0.05 Å inwards. At a charge of −1, its 5 nearest Si (at first 2.40 to 2.84 Å away) move about 0.05 Å inwards, and its 5 nearest Al (at first 2.52 to 2.59 Å away) move about 0.05 Å inwards.", "At a charge of 0 the host's own atoms have taken moments in the hybrid, which the runs without spin lack. That can make it far too stable, so these levels and energies can't be trusted.", "The remaining notes are on the crystal's structure and ground state.", "The crystal lies 30 meV per atom above another structure of this formula, one from our own calculations in space group P4/nmm."]}, "run_times": {"this_property": ["Our DFT code, r²SCAN single point (3 atoms, 243 k-points): 5 s on 4 vCPUs (AMD EPYC).", "Our DFT code, HSE06 single point with band energies (3 atoms, 512 k-points, bands at 5 k-points): 7.5 min on 16 vCPUs (AMD EPYC).", "Our DFT code, r²SCAN single point with band energies (3 atoms, 512 k-points, bands at 4 k-points): 5 s on 4 vCPUs (AMD EPYC).", "Our DFT code, r²SCAN DFPT Γ-point phonons, permittivity and Born charges with their ground state (3 atoms, 800 k-points, further k-points of its own for the field's response): 6 s on 16 vCPUs (AMD EPYC).", "pydefect, finite-size charge corrections, 13 runs: 2 to 3 s each on 4 vCPUs (AMD EPYC), summing to 32 s.", "Its runs, timed or not, include those on the perfect crystal, and the semilocal search for the defect's structures."]}}